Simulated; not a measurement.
{"formula": "La5B2N6", "space_group": "C2/m", "property": "surface energy and work function", "of": {"face": "(3 1 1)", "termination": "LaB, with N at 0.15 Å beneath it as cut"}, "method": {"name": "r²SCAN on a slab", "program": "dft", "known_error": "In our r²SCAN tests, work functions were 0.2 eV too low on average and up to 0.7 (37 faces of 16 crystals), and five elements' mean surface energies within 21% of measurement; compounds' are untested."}, "notes": ["The surface stress is rough: in our test on one face of a metal, it went from 0.8 to 1.9 N/m with the mesh and the thickness.", "The slab is bare and stoichiometric. A learned potential (PET-OMat) chose its cut and starting positions, from which r²SCAN relaxed it. A reconstruction may have been missed, and no other thickness was tried."], "structure": {"cell": {"a": 12.561, "b": 3.699, "c": 9.051, "beta": 105.55}, "sites": [["La", "2a", 0, 0, 0], ["La", "4i", 0.3083, 0, 0.1816], ["La", "4i", 0.3751, 0, 0.6257], ["B", "4i", 0.0546, 0, 0.5888], ["N", "4i", 0.0258, 0, 0.7363], ["N", "4i", 0.1707, 0, 0.5824], ["N", "4i", 0.3438, 0, 0.922]], "relaxed_in": "r²SCAN", "starting_structure": "a measured one from the Crystallography Open Database", "slab": {"atoms": 65, "thickness_A": 12.4, "surface_cell": {"a": 8.38, "b": 9.78, "gamma": 86.3}}}, "values": {"surface_energy_J_per_m2": 0.98, "work_function_eV": 1.64, "tensile_surface_stress_averaged_over_directions_N_per_m": 1.1, "outer_atoms_move_out_from_slab_middle_A": {"B": -0.23, "La": -0.16}}, "ground_state": {"method": "r²SCAN", "program": "dft", "energy_above_hull_meV_per_atom": 0, "magnetic_order": "none"}, "notes_on_the_results": {"notes": ["The cut breaks 25.7 La–La (3.70 to 3.89 Å), 17.1 La–N (2.49 to 2.78 Å) and 1.2 B–B (1.81 Å) bonds per nm², besides 7.3 La–B (2.96 to 3.00 Å) contacts, for the two new faces together."]}, "run_times": {"this_property": ["The learned potential PET-OMat, first guess at the structure, which DFT may not use (13 atoms): 8 s on 4 vCPUs (Intel Xeon).", "The learned potential PET-OMat, screening and relaxations of candidate slabs, 3 runs (at most 112 atoms): from 52 s (1 face) to 6.0 min (17 faces) on 16 vCPUs, summing to 8.0 min.", "r²SCAN relaxation in a fixed cell, 3 runs (cell with vacuum): from 73 s (26 atoms, 60 k-points, 6 steps) to 2.8 min (78 atoms, 12 k-points, 8 steps) on 16 vCPUs (AMD EPYC), summing to 5.8 min.", "r²SCAN relaxation in a fixed cell (52 atoms, 30 k-points, cell with vacuum, 7 steps): 8 s on one H100 GPU.", "r²SCAN single point, 7 runs: from 34 s (13 atoms, 1,080 k-points) to 2.5 min (78 atoms, 30 k-points, cell with vacuum) on 16 vCPUs, summing to 10 min.", "r²SCAN single point (52 atoms, 72 k-points, cell with vacuum): 7 s on one H100 GPU.", "Together these used 6.4 vCPU-hours and 15 s of an H100.", "These runs were for 4 cuts of its faces together."]}}